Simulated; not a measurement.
{"material": "amorphous SiO₂/largely crystalline HfO₂ with an oxide layer of 75% Ba and 25% B", "family": "dipole layers between amorphous silica and largely crystalline hafnia", "design": {"dopant": "B", "codopant": "Ba", "share": 75}, "added_cations_1e14_per_cm2": {"B": 1.81, "Ba": 5.44}, "method": "Learned potentials made this structure. NEP89 quenched the two films, and PET-MAD relaxed them, and then, with every mass set to 25 u, melted the middle of the stack at 5000 K, held it at 3200 K for 4.5 ps, cooled it to 1400 K in 9 ps and then to 100 K, and relaxed it. r²SCAN at 500 eV (PAW, Γ point, dipole correction) then relaxed it for up to 12 steps, towards 0.12 eV/Å. Atoms tagged 0 stayed where the potentials put them, and those tagged 2 moved as one body. The undoped stacks' and crystalline oxides' values were calculated beforehand in the DFT code, with the same PAW files. A threshold shift is the vacuum step of a blank, which is the same stack with a layer of HfO₂, less this stack's.", "check_against_measurements": "This method missed its check: for six elements, differences between mean shifts were 0.32 V off, where 0.25 was allowed and predicting no change gives 0.44. That supports a large change's direction, and not its size. The other quantities are unchecked. No measured shift was compared for B. No measured shift was compared for Ba.", "limits": "There is no silicon channel, gate metal or fixed charge, and the layer was put at the interface by hand. The potentials have no explicit long-range electrostatics. PET-MAD's energies favour large dipoles more than r²SCAN's do, so it probably exaggerates differences between layers. The slab's free faces can set its gap. The melt's height is fixed by an assumed volume for each oxide, which the added thickness mostly repeats.", "note": "This is one small glass. Its step scatters from glass to glass by 0.6 to 1.2 V, depending on the layer, so only the mean of many is a prediction. A state's shares are as the DFT code divides it among the atoms, and another division would give other shares.", "zero_of_the_shifts": "The blank only adds HfO₂ to HfO₂, which should shift nothing, yet its vacuum step lies 0.26 ± 0.05 V from that of the stack with no layer, for an unknown cause. So the zero of these shifts is unsure by about that much, and those from the blank were mostly more negative than the measured ones.", "threshold_shift_of_all_cells_V": {"mean": -1.201, "standard_error": 0.093, "cells": 127, "mean_from_the_stack_with_no_layer": -0.94}, "r2SCAN": {"vacuum_step_hafnia_less_silica_eV": 1.036, "slab_gap_eV": 2.902, "highest_filled_state_shares": {"O": 0.92, "Si": 0.0, "Hf": 0.04, "Ba": 0.04, "B": 0.0}, "lowest_empty_state_shares": {"O": 0.6, "Si": 0.39, "Hf": 0.0, "Ba": 0.01, "B": 0.0}, "threshold_shift_V": -2.655, "largest_force_left_eV_per_angstrom": 0.188, "dopants": {"B": {"effective_coordination_number": 2.48, "oxygen_bond_angstrom": 1.309, "share_of_its_oxygens_on_Si": 0.4, "share_of_its_oxygens_on_Hf": 0.4}, "Ba": {"effective_coordination_number": 5.65, "oxygen_bond_angstrom": 2.696, "share_of_its_oxygens_on_Si": 0.44, "share_of_its_oxygens_on_Hf": 0.62}}, "Si_O_Si_bridges": 43, "oxygens_on_one_Si": 10, "O_O_bonds": 0}, "structure_from_the_learned_potentials": {"cell_angstrom": [10.5, 10.5, 30.0], "elements": "O O O O O O Si Si O Si Si O Si Si O O O Si O O O O O Si O Si O O O O O O Si O O Si Si Si O Si O O O O Si O O O Si O O Si Si Si O Si O O O Si O Si O O O Si O O O Si O O O Hf O Hf O O Hf O O O O O Hf Hf O O O O O O Hf O Hf O O O O Hf O O O O O O Hf Hf Hf Hf O O Hf O O O Hf Hf O O O Hf O O O Hf Hf Hf O Hf O O O Hf Hf O O Hf O O O O O Hf Ba O O B O Ba O O O O B O O Ba Ba Ba Ba", "tags": "01001011010111000000111110000110010111011001010100001110001000111111111121122112221212221211211211112221111212112222212221212222212112111211211111111111111111111", "positions_angstrom": [[6.141, 8.973, 7.68], [10.164, 3.578, 12.071], [9.391, 1.949, 9.439], [10.166, 5.298, 6.633], [0.795, 7.734, 10.31], [6.963, 2.756, 8.792], [8.347, 3.232, 9.612], [1.297, 1.029, 16.872], [1.742, 6.793, 5.861], [4.394, 8.658, 10.8], [8.683, 5.002, 7.24], [8.886, 0.327, 11.497], [8.882, 3.533, 13.084], [3.336, 9.525, 13.427], [5.403, 3.307, 6.834], [3.148, 7.397, 8.038], [1.824, 9.548, 8.363], [3.17, 6.574, 6.634], [3.683, 3.306, 8.812], [4.172, 9.455, 9.429], [5.837, 9.145, 11.405], [8.168, 2.035, 13.295], [9.138, 6.687, 11.51], [3.268, 3.474, 10.354], [4.398, 7.058, 10.603], [0.199, 6.823, 6.384], [8.494, 9.266, 6.956], [4.538, 7.1, 5.905], [6.724, 8.22, 5.384], [3.388, 2.104, 11.233], [2.099, 3.418, 13.072], [7.877, 6.436, 7.018], [0.592, 8.653, 8.95], [1.772, 4.036, 10.529], [10.077, 9.801, 9.433], [9.066, 0.421, 9.895], [0.187, 7.219, 11.765], [6.301, 8.904, 12.964], [7.638, 0.006, 9.194], [7.752, 6.223, 12.19], [0.43, 0.735, 18.254], [3.407, 5.007, 6.885], [8.854, 4.558, 8.813], [1.085, 5.85, 12.256], [5.357, 8.448, 6.323], [8.008, 4.94, 13.157], [4.016, 9.436, 6.665], [4.644, 2.737, 13.475], [8.147, 7.855, 6.174], [7.968, 3.675, 6.554], [6.979, 1.038, 6.846], [7.304, 10.127, 7.667], [3.273, 2.206, 12.94], [5.254, 5.718, 10.299], [7.225, 10.161, 13.357], [4.506, 4.257, 7.801], [0.11, 7.644, 7.786], [5.345, 5.358, 8.714], [7.041, 7.452, 13.096], [3.329, 9.028, 8.113], [9.567, 7.525, 5.406], [6.842, 2.643, 7.182], [7.876, 3.375, 11.118], [9.688, 10.478, 14.17], [3.247, 9.04, 11.858], [8.653, 0.461, 13.1], [4.391, 4.508, 10.996], [0.338, 2.003, 15.895], [6.675, 5.912, 11.009], [1.11, 4.233, 12.008], [0.164, 8.289, 12.921], [3.001, 0.639, 13.405], [10.311, 3.638, 24.614], [10.237, 9.124, 18.67], [10.362, 7.746, 20.458], [10.309, 10.328, 23.088], [5.06, 9.21, 22.801], [6.649, 3.517, 16.858], [5.027, 6.369, 20.402], [5.059, 6.488, 22.602], [5.06, 3.958, 22.792], [6.808, 3.639, 24.611], [5.457, 2.926, 19.725], [8.559, 9.213, 22.796], [4.94, 1.209, 20.472], [6.809, 5.077, 23.082], [10.312, 6.444, 24.554], [10.307, 1.195, 24.565], [8.155, 2.527, 19.079], [1.559, 9.208, 22.797], [10.359, 5.192, 21.005], [3.168, 5.228, 20.974], [1.559, 7.736, 24.186], [3.331, 0.072, 21.048], [0.356, 8.876, 14.954], [8.56, 3.963, 22.8], [3.62, 7.575, 19.734], [0.176, 6.947, 15.473], [5.497, 5.504, 18.681], [6.82, 9.246, 19.182], [5.067, 1.237, 22.604], [8.56, 6.49, 22.599], [3.306, 8.884, 24.616], [6.835, 0.314, 20.95], [0.991, 7.464, 18.102], [1.658, 9.352, 19.469], [6.994, 4.138, 19.152], [1.56, 2.489, 24.19], [8.658, 6.598, 20.388], [5.059, 7.737, 24.188], [1.587, 5.146, 18.926], [5.848, 5.319, 15.298], [10.312, 5.075, 23.082], [3.31, 6.441, 24.558], [1.564, 6.485, 22.6], [10.308, 8.885, 24.613], [3.309, 10.322, 23.088], [0.969, 5.824, 16.926], [6.809, 6.445, 24.557], [6.81, 8.886, 24.614], [8.561, 1.243, 22.605], [1.534, 0.71, 20.307], [1.561, 3.956, 22.796], [8.505, 5.419, 18.788], [3.311, 3.636, 24.613], [3.31, 5.074, 23.083], [8.559, 7.74, 24.184], [5.061, 2.491, 24.187], [3.312, 1.194, 24.557], [8.776, 1.292, 20.466], [1.556, 1.236, 22.607], [6.915, 5.121, 20.952], [6.328, 8.741, 17.364], [6.81, 10.328, 23.089], [1.409, 3.903, 20.518], [10.237, 10.411, 20.95], [2.472, 8.579, 14.361], [8.56, 2.49, 24.191], [8.514, 7.97, 18.874], [2.721, 2.404, 20.036], [6.814, 1.196, 24.565], [0.095, 2.391, 20.502], [5.212, 0.033, 18.939], [1.694, 7.035, 20.046], [7.955, 6.984, 16.606], [8.497, 10.424, 18.96], [9.635, 3.589, 14.556], [6.246, 4.381, 16.019], [1.476, 10.143, 16.059], [3.725, 3.669, 17.842], [6.589, 7.691, 20.472], [2.691, 5.466, 16.175], [4.924, 9.078, 13.826], [2.764, 1.505, 17.206], [10.323, 3.28, 15.704], [10.368, 4.174, 16.7], [9.633, 9.138, 16.655], [3.545, 5.905, 13.999], [3.626, 9.15, 17.476], [6.059, 1.698, 11.498], [8.31, 1.036, 16.704]]}, "structure_after_r2SCAN": {"cell_angstrom": [10.5, 10.5, 30.0], "elements": "O O O O O O Si Si O Si Si O Si Si O O O Si O O O O O Si O Si O O O O O O Si O O Si Si Si O Si O O O O Si O O O Si O O Si Si Si O Si O O O Si O Si O O O Si O O O Si O O O Hf O Hf O O Hf O O O O O Hf Hf O O O O O O Hf O Hf O O O O Hf O O O O O O Hf Hf Hf Hf O O Hf O O O Hf Hf O O O Hf O O O Hf Hf Hf O Hf O O O Hf Hf O O Hf O O O O O Hf Ba O O B O Ba O O O O B O O Ba Ba Ba Ba", "tags": "01001011010111000000111110000110010111011001010100001110001000111111111121122112221212221211211211112221111212112222212221212222212112111211211111111111111111111", "positions_angstrom": [[6.141, 8.973, 7.68], [10.184, 3.657, 12.155], [9.391, 1.949, 9.439], [10.166, 5.298, 6.633], [0.835, 7.742, 10.288], [6.963, 2.756, 8.792], [8.348, 3.231, 9.61], [1.457, 1.358, 16.669], [1.742, 6.793, 5.861], [4.442, 8.71, 10.815], [8.683, 5.002, 7.24], [8.852, 0.394, 11.472], [8.913, 3.66, 13.182], [3.39, 9.629, 13.428], [5.403, 3.307, 6.834], [3.148, 7.397, 8.038], [1.824, 9.548, 8.363], [3.17, 6.574, 6.634], [3.683, 3.306, 8.812], [4.172, 9.455, 9.429], [5.884, 9.24, 11.384], [8.217, 2.146, 13.311], [9.176, 6.769, 11.504], [3.275, 3.517, 10.361], [4.443, 7.11, 10.608], [0.199, 6.823, 6.384], [8.494, 9.266, 6.956], [4.538, 7.1, 5.905], [6.724, 8.22, 5.384], [3.412, 2.167, 11.252], [2.141, 3.502, 13.081], [7.877, 6.436, 7.018], [0.592, 8.653, 8.95], [1.776, 4.076, 10.542], [10.077, 9.801, 9.433], [9.064, 0.426, 9.887], [0.226, 7.295, 11.774], [6.36, 9.012, 12.946], [7.638, 0.006, 9.194], [7.779, 6.312, 12.16], [0.816, 1.088, 18.165], [3.407, 5.007, 6.885], [8.854, 4.558, 8.813], [1.108, 5.919, 12.252], [5.357, 8.448, 6.323], [7.985, 5.019, 13.111], [4.016, 9.436, 6.665], [4.703, 2.805, 13.463], [8.147, 7.855, 6.174], [7.968, 3.675, 6.554], [6.979, 1.038, 6.846], [7.304, 10.127, 7.667], [3.309, 2.296, 12.964], [5.28, 5.759, 10.296], [7.289, 10.259, 13.37], [4.506, 4.257, 7.801], [0.11, 7.644, 7.786], [5.345, 5.358, 8.714], [7.087, 7.56, 13.04], [3.329, 9.028, 8.113], [9.567, 7.525, 5.406], [6.842, 2.643, 7.182], [7.88, 3.421, 11.091], [9.82, 10.628, 14.041], [3.304, 9.102, 11.87], [8.7, 0.579, 13.072], [4.401, 4.561, 10.981], [0.267, 2.142, 15.779], [6.714, 5.981, 10.966], [1.134, 4.303, 12.032], [0.262, 8.405, 12.876], [3.041, 0.727, 13.388], [10.496, 4.143, 24.428], [10.403, 9.56, 18.617], [10.51, 8.206, 20.344], [10.494, 10.833, 22.903], [5.244, 9.715, 22.615], [6.826, 3.981, 16.669], [5.205, 6.811, 20.199], [5.244, 6.993, 22.416], [5.245, 4.464, 22.606], [6.992, 4.144, 24.425], [5.621, 3.463, 19.523], [8.744, 9.718, 22.61], [5.097, 1.75, 20.296], [6.994, 5.582, 22.896], [10.496, 6.949, 24.368], [10.492, 1.7, 24.38], [8.312, 2.994, 18.884], [1.743, 9.714, 22.611], [10.55, 5.663, 20.816], [3.363, 5.701, 20.796], [1.743, 8.241, 24.0], [3.534, 0.562, 20.866], [0.445, 9.124, 14.953], [8.745, 4.468, 22.614], [3.804, 7.985, 19.493], [0.082, 7.223, 15.465], [5.729, 6.02, 18.424], [6.998, 9.798, 19.092], [5.252, 1.742, 22.419], [8.744, 6.996, 22.413], [3.491, 9.389, 24.43], [7.009, 0.815, 20.748], [1.097, 7.894, 17.987], [1.851, 9.691, 19.453], [7.186, 4.619, 18.93], [1.744, 2.994, 24.004], [8.848, 7.031, 20.227], [5.243, 8.242, 24.002], [1.773, 5.572, 18.782], [5.876, 5.692, 15.095], [10.496, 5.58, 22.896], [3.495, 6.947, 24.372], [1.748, 6.991, 22.414], [10.492, 9.391, 24.427], [3.494, 10.828, 22.902], [1.075, 6.198, 16.886], [6.993, 6.95, 24.371], [6.994, 9.392, 24.428], [8.745, 1.748, 22.419], [1.731, 1.145, 20.151], [1.746, 4.461, 22.61], [8.736, 5.885, 18.574], [3.495, 4.141, 24.427], [3.495, 5.579, 22.897], [8.743, 8.246, 23.998], [5.246, 2.996, 24.001], [3.497, 1.699, 24.371], [8.972, 1.802, 20.283], [1.74, 1.741, 22.422], [7.118, 5.607, 20.734], [6.624, 9.462, 17.177], [6.994, 10.834, 22.904], [1.603, 4.354, 20.362], [10.407, 10.881, 20.754], [2.539, 8.687, 14.361], [8.744, 2.995, 24.005], [8.644, 8.461, 18.796], [2.917, 2.852, 19.814], [6.998, 1.701, 24.379], [0.285, 2.855, 20.309], [5.354, 0.564, 18.773], [1.869, 7.525, 19.94], [8.003, 7.463, 16.544], [8.712, 10.922, 18.798], [9.539, 3.833, 14.671], [6.362, 4.805, 15.826], [1.658, 10.41, 15.958], [3.87, 4.11, 17.647], [6.668, 8.201, 20.283], [2.809, 6.025, 16.099], [4.988, 9.204, 13.806], [2.875, 2.053, 16.702], [10.428, 3.473, 15.681], [10.818, 4.373, 16.574], [9.762, 9.557, 16.569], [3.554, 6.165, 13.896], [3.819, 9.536, 17.376], [6.082, 1.801, 11.57], [8.175, 1.277, 16.511]]}, "run_times": ["melt and quench of 2 cells with the learned potential PET-MAD, 64 runs (161 atoms): 2,412 to 5,776 s each on 4 vCPUs (AMD EPYC, Intel Xeon).", "r²SCAN relaxation, 127 runs (161 atoms): 145 to 1,361 s each on 16 vCPUs (AMD EPYC, Intel Xeon).", "HSE06 single point, 4 runs (161 atoms): 415 to 1,049 s each on 16 vCPUs (AMD EPYC, Intel Xeon)."]}